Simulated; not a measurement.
{"fragment": "CH3NC(CH3)NCH", "formula": "C4H7N2", "face": "NiAl(110)", "about": "Part of a network of reactions for the thermal atomic layer deposition of NiAl on itself. The slab was cut from the crystal at rev-vdW-DF2's lattice (a = 2.881 Å), and is 6.2 Å thick, with its lowest 50% of atoms held and Al and Ni outermost. In rev-vdW-DF2 it had the lowest surface energy of 8 endings of 5 low-index faces that aren't polar, each in its smallest cell, at chemical potentials midway between those of the film's equilibria with its two neighbouring solids. In rev-vdW-DF2's tests of this slab with Cl, CO and an adatom, a finer k-mesh than the energies' moved an energy of adsorption by up to 0.02 eV (1.2%), a wider cell (where the site was the same) by 0.01 eV (1.1%), and more held layers by 0.04 eV (2.9%), where the percentages are of those energies' mean size.", "method": "Plane-wave PAW DFT. rev-vdW-DF2 made the structures and vibrations, from starts that learned potentials proposed, and r²SCAN+rVV10, optB88-vdW and RPBE are single points on those structures. optB88-vdW is close kin to rev-vdW-DF2, so their agreement shows little, and RPBE has no dispersion, so it binds large fragments too weakly. A star marks what is adsorbed. Each fragment is alone in its cell on a clean face, where a film that grows is crowded and rough. Energies are electronic, with no zero-point energy unless they say so. The slab is Al32Ni32, with its lowest 32 atoms held, in a cell of 0.94 nm² by 25 Å, with a dipole correction. Its k-mesh is 2×2 shifted for structures and 3×3 for energies, which are extrapolated from a Gaussian smearing of 0.2 eV. Each energy had a search for lower electronic states. rev-vdW-DF2's also tested for a magnet, and the other methods have spin only where it found one. Free molecules and solids were relaxed in rev-vdW-DF2 too, in cells and meshes of their own, and each method has one cutoff for them and the slab. Atoms count as bonded within 1.22 times the sum of their covalent radii plus 0.1 Å, and hollows of different stacking aren't told apart. Wavenumbers are with the slab held still, so by the reduced mass the stretch of a bond to one of its atoms is too low, by up to about half where that atom is much the lighter.", "search": "The learned potential PET-MAD relaxed 112 starts, which were made by docking it at random sites. It then tried 96 changes to the lowest. Another learned potential relaxed 144 more starts. DFT relaxed 4 of the proposed structures.", "known_errors": ["Against 9 binding energies of H, O and small molecules on Ru, Rh and Ir, derived from measurements, the mean absolute error was 0.33 eV (29% of the mean size) in rev-vdW-DF2, 0.49 (43%) in r²SCAN+rVV10, 0.33 (29%) in optB88-vdW and 0.29 (25%) in RPBE. In rev-vdW-DF2, all of them were too strong. RPBE's error is mostly that of NH₃ and two alkanes, which it binds too weakly or not at all. In rev-vdW-DF2, 7 differences between them of over 0.2 eV (0.61 on average) were 25% off, and 100% had the right sign. So rev-vdW-DF2 missed our pass mark (0.2 eV and 25%, with differences under 50% off and 85% right in sign). Trends between faces are barely tested. No measured case had a halogen, a precursor or a large ligand, or was on Mo or a compound.", "A random 75 early fragments were searched again, about three times as hard and from another seed. In rev-vdW-DF2 that found a state over 0.1 eV lower (3% of a mean formation energy) in 6 of them, by at most 0.8 eV. The larger ones among them had had about 50 to 65 starts on PET-MAD, where later ones have 112."], "first_starts_that_became_something_else_on_PET-MAD": {"CH3NC(CH3)NC* + H*": 1, "CH3CNCH3* + HCN*": 1}, "formation_energy_eV": {"reaction": "4 CH4(g) + 2 NH3(g) → CH3NC(CH3)NCH* + 7.5 H2(g)", "rev-vdW-DF2": 4.31, "r²SCAN+rVV10": 4.78, "optB88-vdW": 4.21, "RPBE": 6.34, "range": "2.13 eV, 43% of their mean size (0.57 eV without RPBE)", "signs": "agree"}, "in_rev-vdW-DF2": {"bonded": "C to 1 Al and 2 Ni; N to 1 Al and 1 Ni; N to 1 Al", "bonds_to_the_slab_Å": {"C1–Ni(s)": [1.94, 2.18], "C1–Al(s)": [2.31], "N3–Al(s)": [1.98], "N3–Ni(s)": [2.0], "N9–Al(s)": [2.01]}, "own_bonds_Å": {"C1–N3": 1.41, "N3–C4": 1.39, "C4–C5": 1.49, "C4–N9": 1.31, "N9–C10": 1.46}, "bader_charge_e": -1.38, "bader_charges_e": {"C1": -0.2, "N3": -1.38, "C4": 0.99, "C5": 0.02, "N9": -1.33, "C10": 0.32}, "work_function_eV": {"clean": 4.89, "with_it": 3.4}, "d_band_centre_of_the_bonded_atoms_when_clean_eV": -1.53, "largest_move_of_a_slab_atom_Å": 0.16, "poses_and_their_eV_above_it_on_the_structures_mesh": [["C to 1 Al and 2 Ni; N to 1 Al and 1 Ni; N to 1 Al", 0.0], ["C to 1 Al and 1 Ni; N to 1 Al and 1 Ni; N to 1 Ni", 0.17]], "structure_Å": "C1 0.00 0.00 1.29; H2 -0.55 0.32 2.19; N3 0.47 -1.33 1.37; C4 0.31 -2.21 2.43; C5 0.24 -1.66 3.81; H6 0.92 -0.81 3.92; H7 0.49 -2.43 4.56; H8 -0.78 -1.31 4.02; N9 0.25 -3.47 2.09; C10 0.28 -4.53 3.09; H11 1.12 -4.42 3.78; H12 -0.66 -4.56 3.66; H13 0.39 -5.49 2.56; Al(s) -1.63 0.95 -0.05; Ni(s) 0.91 1.03 -0.08; Ni(s) -0.87 -1.42 -0.13; Al(s) 1.85 -1.48 -0.04; Al(s) 0.08 -3.87 0.13"}, "run_times": ["a search for a fragment's poses with the learned potential PET-MAD (77 atoms): 795 s on 16 vCPUs (AMD EPYC).", "relaxations with a learned potential, and not DFT (77 atoms): 19 s on one shared H100.", "rev-vdW-DF2 relaxation of a slab, 5 runs (64 to 77 atoms): 23 to 213 s each on 16 vCPUs (AMD EPYC).", "rev-vdW-DF2 single point on a slab, with a search for lower electronic states, 3 runs (64 to 77 atoms): 12 to 218 s each on 16 vCPUs (AMD EPYC).", "r²SCAN+rVV10 single point on a slab, with a search for lower electronic states, 2 runs (64 to 77 atoms): 68 to 140 s each on 16 vCPUs (AMD EPYC).", "optB88-vdW single point on a slab, with a search for lower electronic states, 2 runs (64 to 77 atoms): 25 to 44 s each on 16 vCPUs (AMD EPYC).", "RPBE single point on a slab, with a search for lower electronic states, 2 runs (64 to 77 atoms): 17 to 39 s each on 16 vCPUs (AMD EPYC).", "rev-vdW-DF2 force constants of an adsorbate by finite differences in the DFT code, 3 runs (77 atoms): 332 to 668 s each on 16 vCPUs (AMD EPYC)."]}